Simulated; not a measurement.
{"formula": "RaPb2P2", "space_group": "R-3m", "property": "spin–orbit splittings at the band edges", "method": {"name": "r²SCAN with spin–orbit coupling", "program": "dft", "known_error": "In our tests on 11 semiconductors with no atom heavier than tellurium, r²SCAN's split-off energies were typically 5% under the measured ones (in Carrier and Wei, arXiv:cond-mat/0403409), while its gaps are usually too narrow, and its spin splittings have had only one test against measurement (Sakano et al., arXiv:1205.3005)."}, "notes": ["The bands, and so the gap, were made self-consistent with spin–orbit coupling, with no atom moved.", "The crystal has an inversion, which with time reversal keeps every level twofold, so no band's spins are split.", "The remaining notes are on the crystal's structure and ground state.", "Nearly all the compounds of Ra from which the hull is built are copies of like elements' compounds, so a missing competing phase is likelier than usual.", "The ground state's two gaps alone don't show whether spin–orbit coupling has inverted the bands.", "Without spin–orbit coupling, the gap in r²SCAN+rVV10 of a compound of Pb, Bi or Po can be far wider than the real one, as it is in PbTe and Bi₂Te₃.", "With spin–orbit coupling a gap in r²SCAN+rVV10 is usually too narrow, unless the bands are inverted, so it needn't be nearer the real one than the gap without."], "caution": "Some of these results are doubtful; see the notes after them.", "values": {"r²SCAN_gap_without_the_coupling_eV": 0.27, "r²SCAN_gap_with_the_coupling_eV": 0.08, "valence_top_at": "Γ", "conduction_bottom_at": "Γ", "valence_spin_splitting_meV": 0, "valence_spin_splitting_coefficient_α_eV_Å": 0, "conduction_spin_splitting_meV": 0, "conduction_spin_splitting_coefficient_α_eV_Å": 0}, "structure": {"cell": {"a": 4.289, "c": 29.086}, "sites": [["Ra", "3a", 0, 0, 0], ["Pb", "6c", 0, 0, 0.2131], ["P", "6c", 0, 0, 0.4075]], "relaxed_in": "r²SCAN+rVV10", "starting_structure": "a guess, made by putting other elements into another crystal's structure, with its cell estimated from like compounds, by learned potentials and a fit to DFT's volumes"}, "ground_state": {"method": "r²SCAN+rVV10", "program": "dft", "energy_above_hull_meV_per_atom": 0, "magnetic_order": "none"}, "notes_on_the_results": {"notes": ["In so narrow a gap the coupling may have inverted the bands, which this calculation doesn't check.", "Without the coupling, neither edge is a threefold level that lies clear of the other bands, so no split-off energy is given."]}, "run_times": {"this_property": ["r²SCAN single point, 2 runs (5 atoms): 7 s (64 k-points) and 14 s (338 k-points) on 4 vCPUs (Intel Xeon).", "r²SCAN single point with band energies, 2 runs (5 atoms, 196 k-points): 11 s (bands at 3 k-points) and 34 s (bands at 88 k-points) on 4 vCPUs (Intel Xeon).", "r²SCAN+SOC single point with band energies (5 atoms, 100 k-points, with a search for the band edges over many further k-points): 40 s on 16 vCPUs (Intel Xeon).", "Together these used 15 vCPU-minutes."]}}